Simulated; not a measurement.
{"formula": "BaYCuTe2Se", "space_group": "Cmcm", "property": "point defect", "of": {"defect": "interstitial H"}, "method": {"name": "r²SCAN+rVV10 supercell at one k-point, searched from several starting structures in PBEsol, corrected for its size, and set against HSE06's band edges", "program": "VASP 6.6.1, with our DFT code for the band edges and the permittivity, and pydefect 0.10.1 for the correction", "known_error": "Hydrogen's levels were 0.07 eV from measured ones on average in eight semiconductors; formation energies were 0.5 eV off for Schottky and Frenkel pairs, nearly all in halides, and a like calculation of neutral oxygen vacancies was 0.8 eV off."}, "notes": ["Charges from +1 to −1 were calculated, in a supercell of 48 atoms whose images lie 9.8 Å apart. There, at one mean-value k-point, away from Γ, VASP relaxed twelve defect structures with PBEsol, and then, with r²SCAN+rVV10, the best at each charge that the defect held. A relaxation stops, often at its first step in the second functional, once it is predicted to gain under 4 meV more in the first or 8 meV in the second, and that gain is counted. One that runs out of steps may have up to 50 meV left. The size correction (after Kumagai and Oba) uses a static permittivity of 13.5 to 15.3 by axis.", "H₂ is taken as no richer than at 1000 K and 1 bar, and all else is at 0 K.", "Only its likeliest places were calculated, so a lower one may have been missed. Only the nearest neighbours are listed, so longer bonds may be left out.", "The remaining notes are on the crystal's structure and ground state.", "r²SCAN+rVV10 puts Cu's and Ag's filled d levels too high, so such a compound's gap is typically 0.6 to 1.1 eV too narrow, and can close.", "With spin–orbit coupling a gap in r²SCAN+rVV10 is usually too narrow, so it needn't be nearer the real one than the gap without."], "caution": "Some of these results are doubtful; see the notes after them.", "values": {"host_band_gap_eV": 1.27, "stable_charges": [1, 0, -1], "transition_levels": [{"charges": "+1/0", "above_valence_band_eV": 0.59, "below_conduction_band_eV": 0.68}, {"charges": "0/-1", "above_valence_band_eV": 0.83, "below_conduction_band_eV": 0.44}], "formation_energy_with_fermi_level_at_valence_band_top_eV": {"+1": 1.32, "0": 1.92, "-1": 2.75}, "formation_energy_with_fermi_level_in_mid_gap_eV": 1.92, "growth_for_these_energies": {"favours_the_defect": "most", "chemical_potentials_from_elements_at_0_K_eV": {"H": -0.71}, "in_equilibrium_with": ["H₂ gas at 1000 K and 1 bar"]}, "unpaired_electrons": {"+1": 0, "0": 1, "-1": 0}}, "structure": {"cell": {"a": 4.327, "b": 14.663, "c": 10.849}, "sites": [["Ba", "4c", 0, 0.2693, 0.25], ["Y", "4a", 0, 0, 0], ["Cu", "4c", 0, 0.5293, 0.25], ["Te", "8f", 0, 0.3595, 0.5609], ["Se", "4c", 0, 0.9383, 0.25]], "relaxed_in": "r²SCAN+rVV10", "starting_structure": "a calculated one from the Open Quantum Materials Database"}, "ground_state": {"method": "r²SCAN+rVV10", "program": "our DFT code", "energy_above_hull_meV_per_atom": 0, "magnetic_order": "none"}, "notes_on_the_results": {"notes": ["Aligned by the mean electrostatic potential, HSE06's valence-band top lies 0.40 eV below r²SCAN+rVV10's, and its conduction-band bottom 0.06 eV above r²SCAN+rVV10's, whose gap is 0.80 eV with the supercell's settings. These values leave out spin–orbit coupling, which narrows the ground state's gap by 0.14 eV. Unless it is said below, a deep level stays put while those edges move, so its depth changes by that edge's shift.", "At a charge of +1, it has 1 Se at 1.58 Å and 1 Cu at 1.85 Å. At a charge of 0, with one unpaired electron and 43% of the atoms' spin on one Cu and one Te, it has 1 Cu at 1.57 Å and 2 Y at 2.33 Å. At a charge of −1, it has 1 Cu at 1.71 Å and 2 Y at 2.16 Å.", "At a charge of +1 the defect can capture an electron from the conduction-band bottom, which frees 0.68 eV. Its luminescence isn't settled, since with the atoms held the charge of 0 didn't stay on the defect, so these numbers are only for information. The atoms then rearrange, by 8.6 amu^½ Å in mass-weighted distance, and give 0.88 eV to phonons, which is more than that, so it gives off no light. Of that relaxation, 0.07 eV is the correction for the cell's size, mostly for the ions' polarisation beyond it. The motion and its forces are only those within the cell. An atom moves by 1.5 Å or more, so that distance is too long if a like site lies nearer. By the forces that set off that motion, the phonons' mean energy is 8 meV, and so the Huang–Rhys factor is 113. The two states' parabolas cross 0.01 eV up, which is the classical barrier to capture without light. Any error in HSE06's gap passes into these energies."]}, "run_times": {"this_property": ["Our DFT code, r²SCAN single point, 2 runs (12 atoms): 13 s (48 k-points) and 18 s (120 k-points) on 4 vCPUs (AMD EPYC).", "Our DFT code, r²SCAN single point with band energies (12 atoms, 80 k-points, bands at 71 k-points): 13 s on 16 vCPUs (AMD EPYC).", "Our DFT code, r²SCAN single point with band energies (12 atoms, 80 k-points, bands at 15 k-points): 19 s on 4 vCPUs (AMD EPYC).", "Our DFT code, HSE06 single point with band energies (12 atoms, 60 k-points, bands at 2 k-points): 3.5 min on 16 vCPUs (Intel Xeon).", "Our DFT code, HSE06 single point (12 atoms, 60 k-points): 2.0 min on 16 vCPUs (Intel Xeon).", "Our DFT code, r²SCAN single point with band energies (12 atoms, 81 k-points, bands at 4 k-points): 17 s on 4 vCPUs (Intel Xeon).", "Our DFT code, r²SCAN DFPT Γ-point phonons, permittivity and Born charges with their ground state (12 atoms, 80 k-points, 240-point k-mesh for the density and further k-points of its own for the field's response): 2.9 min on 16 vCPUs (Intel Xeon).", "pydefect, finite-size charge corrections, 13 runs: 2 to 3 s each on 4 vCPUs (AMD EPYC), summing to 29 s.", "Its runs, timed or not, include those on the perfect crystal, and any on an element, but not those behind its hull of competing phases."]}}